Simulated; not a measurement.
{"formula": "SrRuAl11", "space_group": "C2/m", "property": "electric field gradients and quadrupole couplings", "method": {"name": "r²SCAN", "program": "dft", "known_error": "In our tests on 74 crystals, 83 quadrupole couplings of various elements lay typically 10% from the measured ones, and within 25% four times in five, though small ones can be far off."}, "notes": ["The gradients are for atoms at rest. Vzz is the tensor's principal value of largest size. A coupling is the size of eQVzz/h, for the isotope's tabulated quadrupole moment Q (Stone, IAEA, INDC(NDS)-0833, 2021). A site's number counts its element's sites in the structure's order."], "caution": "Some of these results are doubtful; see the notes after them.", "values": {"sites": {"Sr": {"Vzz_1e21_V_per_m2": -1.73, "asymmetry": 0.74, "isotope": "87Sr", "quadrupole_coupling_size_MHz": 12.8, "highest_NQR_line_MHz": 2.03}, "Ru": {"Vzz_1e21_V_per_m2": 0.9, "asymmetry": 0.71, "isotope": "101Ru", "quadrupole_coupling_size_MHz": 10.0, "highest_NQR_line_MHz": 2.78}, "Al1": {"Vzz_1e21_V_per_m2": -2.57, "asymmetry": 0.41, "Vzz_axis": "along a (towards a neighbouring Ru)", "isotope": "27Al", "quadrupole_coupling_size_MHz": 9.1, "highest_NQR_line_MHz": 2.65}, "Al2": {"Vzz_1e21_V_per_m2": 1.15, "asymmetry": 0.36, "Vzz_axis": "at 83° to its shortest bond (to Al)", "isotope": "27Al", "quadrupole_coupling_size_MHz": 4.09, "highest_NQR_line_MHz": 1.2}, "Al3": {"Vzz_1e21_V_per_m2": 2.11, "asymmetry": 0.8, "Vzz_axis": "at 86° to its shortest bond (to Ru)", "isotope": "27Al", "quadrupole_coupling_size_MHz": 7.47, "highest_NQR_line_MHz": 2.04}, "Al4": {"Vzz_1e21_V_per_m2": -1.73, "asymmetry": 0.57, "Vzz_axis": "at 42° to its shortest bond (to Al)", "isotope": "27Al", "quadrupole_coupling_size_MHz": 6.15, "highest_NQR_line_MHz": 1.75}}}, "structure": {"cell": {"a": 5.243, "b": 12.771, "c": 7.153, "beta": 110.73}, "sites": [["Sr", "2a", 0, 0, 0], ["Ru", "2d", 0, 0.5, 0.5], ["Al", "2c", 0, 0, 0.5], ["Al", "4e", 0.25, 0.25, 0], ["Al", "8j", 0.1094, 0.3892, 0.2318], ["Al", "8j", 0.1887, 0.1738, 0.3618]], "relaxed_in": "r²SCAN", "starting_structure": "a calculated one from the Alexandria database"}, "ground_state": {"method": "r²SCAN", "program": "dft", "energy_above_hull_meV_per_atom": 44, "magnetic_order": "none"}, "notes_on_the_results": {"notes": ["By Löwdin's projections, Al1's p orbital along the axis of Vzz holds 0.79 electrons, and the two across it 0.70 each on average; Al3's p orbital along the axis of Vzz holds 0.66 electrons, and the two across it 0.73 each on average; Al4's p orbital along the axis of Vzz holds 0.74 electrons, and the two across it 0.65 each on average. These counts move charge from anions to cations, so they compare only between sites with like neighbours, and to about 0.03 electron. In our tests an imbalance of under 0.2 electron followed the gradient poorly.", "At Sr and Ru, a coarser mesh of k-points may change the gradient by up to a quarter, or by 0.04 × 10²¹ V/m² where it is small.", "Where the asymmetry is near 1, Vzz's sign and axis say little."]}, "run_times": {"this_property": ["r²SCAN single point with electric field gradients, 2 runs (13 atoms): 8 s (384 k-points) and 14 s (900 k-points) on 16 vCPUs (AMD EPYC).", "r²SCAN single point (13 atoms, 384 k-points): 12 s on 16 vCPUs (AMD EPYC).", "Together these used 9.1 vCPU-minutes."]}}